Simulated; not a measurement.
{"formula": "La3Ni2Cu2Si4", "space_group": "Immm", "property": "relaxed structure and formation energy", "method": {"name": "r²SCAN", "program": "dft", "known_error": "On alloys and other crystals with few anions or none in our tests, it missed measured formation enthalpies by 0.05 eV per atom and volumes by 1.5% on average. Its competing phases and elements may have used one too. Put on one zero, their energies agreed within 0.13 meV per atom in nine of ten, but about one magnetic run in fifty ended in another state."}, "notes": ["A learned potential took the relaxation's first steps, and DFT finished it. No distortion of lower symmetry was looked for, except any that an order of spins or orbitals brings, so the crystal may be unstable against one.", "The hull is built from a list of measured and predicted phases of these elements, in the same method. Most of those were relaxed by a learned potential and then loosely by DFT, which in a few left the potential's cell as it was.", "In our tests the cohesive energies of 22 transition metals missed by 0.4 eV per atom on average, and a compound carries its elements' errors in proportion.", "The states at the Fermi level are averaged over about 0.1 eV.", "A label such as La1 counts that element's sites, in the structure's order.", "The formation energy is relative to double hcp La, ferromagnetic fcc Ni, fcc Cu and diamond Si.", "Our list of phases has no other structure of this formula, so none was compared."], "structure": {"cell": {"a": 4.151, "b": 4.237, "c": 23.679}, "sites": [["La", "2a", 0, 0, 0], ["La", "4j", 0.5, 0, 0.1527], ["Ni", "4i", 0, 0, 0.2486], ["Cu", "4j", 0.5, 0, 0.4003], ["Si", "4i", 0, 0, 0.4486], ["Si", "4j", 0.5, 0, 0.2967]], "relaxed_in": "r²SCAN", "before_relaxation": {"source": "a calculated one from the Open Quantum Materials Database", "space_group": "Immm", "cell": {"a": 4.163, "b": 4.207, "c": 23.723}, "sites": [["La", "2a", 0, 0, 0], ["La", "4j", 0.5, 0, 0.1523], ["Ni", "4i", 0, 0, 0.2488], ["Cu", "4j", 0.5, 0, 0.4009], ["Si", "4i", 0, 0, 0.4491], ["Si", "4j", 0.5, 0, 0.2977]]}}, "values": {"formation_energy_eV_per_atom": -0.716, "energy_above_hull_meV_per_atom": 3, "cohesive_energy_eV_per_atom": 5.04, "band_gap_eV": 0.0, "states_at_fermi_level_per_eV_per_atom": 0.67, "unenhanced_sommerfeld_coefficient_mJ_per_K2_per_mol_of_atoms": 1.57, "density_g_per_cm3": 6.17, "volume_Å3_per_atom": 18.93, "magnetic_order": "none", "dimensions_of_bonding": 3, "is_polar": false, "nearest_neighbours_Å": {"Cu–Si": 2.37, "Ni–Si": 2.37, "La–Ni": 3.08, "La–Cu": 3.17}, "neighbours": {"La1": "4 Cu at 3.17 Å and 8 Si at 3.21 Å", "La2": "4 Ni (2 at 3.08 and 2 at 3.15 Å), 6 Si at 3.20 Å and 4 Cu at 3.22 Å [1 more Si at 3.41 Å]", "Ni": "4 Si (2 at 2.37 and 2 at 2.38 Å), 4 Ni at 2.97 Å and 4 La (2 at 3.08 and 2 at 3.15 Å)", "Cu": "3 Si (2 at 2.37 and 1 at 2.45 Å) and 6 La (2 at 3.17 and 4 at 3.22 Å)", "Si1": "2 Cu at 2.37 Å, 1 Si at 2.44 Å and 6 La (2 at 3.20 and 4 at 3.21 Å)", "Si2": "4 Ni (2 at 2.37 and 2 at 2.38 Å), 1 Cu at 2.45 Å and 4 La at 3.20 Å [1 more La at 3.41 Å]"}, "lowest_mixture_of_other_formulas": [{"formula": "LaCuSi", "space_group": "P6_3/mmc", "share_of_atoms": 0.545, "formation_energy_eV_per_atom": -0.669, "structure_is_from": "the Materials Project"}, {"formula": "LaNi2Si2", "space_group": "I4/mmm", "share_of_atoms": 0.455, "formation_energy_eV_per_atom": -0.778, "structure_is_from": "the Materials Project"}], "energy_above_that_mixture_meV_per_atom": 3}, "notes_on_the_results": {"notes": ["No lower state came from starting with parallel or opposed spins."]}, "run_times": {"relaxation_and_ground_state": ["The learned potential PET-OMat, first guess at the structure, which DFT may not use (11 atoms): 7 s on 4 vCPUs (AMD EPYC).", "r²SCAN single point, 7 runs (11 atoms): from 9 s (144 k-points, light settings) to 47 s (144 k-points, spin-polarised, light settings) on 4 vCPUs (AMD EPYC), summing to 2.8 min.", "r²SCAN single point, 5 runs: from 12 s (11 atoms, 480 k-points) to 26 s (22 atoms, 100 k-points, spin-polarised, light settings) on 16 vCPUs (AMD EPYC), summing to 1.7 min.", "r²SCAN relaxation (11 atoms, 200 k-points, 5 steps): 16 s on 16 vCPUs (AMD EPYC).", "r²SCAN single point with band energies (11 atoms, 240 k-points, bands at 186 k-points): 15 s on 16 vCPUs (AMD EPYC).", "Together these used 47 vCPU-minutes."]}}